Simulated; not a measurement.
{"formula": "YTi2Ir3", "space_group": "P4/mmm", "property": "Bader charges", "method": {"name": "r²SCAN, with Bader's analysis of the density", "program": "our DFT code", "known_error": "In our tests on over 100 crystals, our DFT code's and VASP's mean charges of an element differed by 0.01 e in the median, and by about 0.3 e at most, in perchlorates, where our DFT code's match a calculation with all the electrons."}, "notes": ["Sites are numbered by element in the order of the structure's list, and are given only where an element's atoms differ by 0.05 e or more.", "A Bader charge is not an oxidation state: in a salt it's usually smaller, and in an alloy it also counts how the atoms share the space.", "Our own script averages the atoms' charges, and gives any maximum of the density on a bond between two like atoms of a non-metal or metalloid to those atoms.", "Electrons between the atoms, as in an electride, count as an atom's unless the density has a maximum there.", "The values leave out spin–orbit coupling."], "values": {"mean_charges_e": {"Y": 1.59, "Ti": 1.6, "Ir": -1.6}, "charges_of_unlike_sites_e": {"Ir1": -1.48, "Ir2": -1.65}, "mean_basin_volumes_Å3": {"Y": 14.3, "Ti": 8.6, "Ir": 22.5}}, "structure": {"cell": {"a": 3.061, "c": 10.565}, "sites": [["Y", "1a", 0, 0, 0], ["Ti", "2g", 0, 0, 0.3429], ["Ir", "1d", 0.5, 0.5, 0.5], ["Ir", "2h", 0.5, 0.5, 0.2085]], "relaxed_in": "r²SCAN", "starting_structure": "a calculated one from the Alexandria database"}, "ground_state": {"method": "r²SCAN", "program": "our DFT code", "energy_above_hull_meV_per_atom": 33, "magnetic_order": "none"}, "run_times": {"this_property": ["Our DFT code, r²SCAN single point with Bader charges (6 atoms, 864 k-points): 15 s on 4 vCPUs (AMD EPYC)."]}}